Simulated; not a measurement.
{"property": "XPS core-level shifts at a defect", "host": "zinc-blende GaP", "formula": "GaP", "space_group": "F-43m", "defect": "Si on a site of Ga next to Si on a site of Ga", "symbol": "Si_Ga–Si_Ga(0)", "charge": 0, "series": ["Core-level shifts of Si in zinc-blende GaP", "Core-level shifts of the host's atoms around a guest on a site of Ga next to Si on a site of Ga in zinc-blende GaP"], "method": "Every value is calculated by DFT, and not measured, in the plane-wave PAW program VASP 6.6.1. The cell has 216 sites, on a lattice from r²SCAN in our DFT code, with one mean-value k-point, a cutoff of 410 eV, a finer grid for the density than usual and the PAW files Ga_GW, P_GW and Si_GW. The start is the lowest state of this charge in an earlier search of many sites, shapes and spins, in r²SCAN and HSE06. Its relaxation is in the meta-GGA r²SCAN, as a closed shell. That state's bonds, charges and core levels are used to choose at most three atoms, within 5.5 Å of the defect. On that structure, r²SCAN, the screened hybrid HSE06 and the GGA PBEsol give each one's binding energy as the difference of two total energies (ΔSCF), without and with a whole core hole. Its electron leaves the cell, the valence electrons relax, and the atoms and the other core electrons are held. The hole has no spin, and there is no spin–orbit coupling. Such an energy holds a constant of the PAW file, so only its shift is given, from a reference in the same supercell. Our own code aligns each cell with the perfect one by its far atoms' core levels, and takes out the potential of a charged defect's images, as Kumagai and Oba's point charges (Phys. Rev. B 89, 195205) in the crystal's calculated static permittivity. Bader charges are from critic2, with the smooth valence density summed in the whole density's basins, so they can differ from all-electron ones. The warm-ups start from neutral atoms' density, which in a charged cell draws a harmless warning from VASP's mixer (BRMIX).", "definitions": "A positive shift is to a higher binding energy. It's that between two peaks of one sample, with one Fermi level, in the limit of few defects. A defect that moves the Fermi level also moves all the peaks together, which isn't counted. A charged defect's own potential is counted, with no screening by free carriers or by a nearby defect of the other sign. The initial-state part is from the Kohn–Sham core level in the ground state, and the screening part is the rest, which is negative where the electrons screen the hole better than at the reference. The final state is the one that an SCF with a closed shell reached, and there are no satellites, widths or intensities. Few atoms lie beside a dilute defect, so a shift doesn't show that its peak could be seen. A small v is a vacancy.", "lab_check": "This method missed its lab check, whose mark was a mean miss of 25%. On 36 shifts of a host's atom with one or two known bonds changed, r²SCAN's mean miss was 0.63 eV, or 56% of the measured shifts' mean size (59% in HSE06 and 52% in PBEsol). Of the 34 that were measured at 0.3 eV or more, it gave 33 the right sign and 1 almost no shift, but it gave the smaller shift of Si–H in silicon the wrong sign. All are lines of O, C, Si, Ge or As, so no metal's line was checked, and none was measured at a lone defect in a bulk crystal. They are of the same bond at a surface, at an interface or in a film, where its strain, screening and charge differ. Our shift was too large in 13 of the 14 where our defect was charged (mostly O–H), and too small in 15 of the 22 where it was neutral. On 6 shifts between two forms of a guest, mostly in heavily doped or implanted samples, r²SCAN's mean miss was 2.55 eV (89%), with every sign right. Most of that miss is from two shifts in SiO₂ between forms of opposite charge, which it made about 2.5 times too large.", "known_error": "In our tests in r²SCAN, a cell about twice as large moved 35 shifts at 16 charged defects by a mean 0.02 eV (1.5% of their mean size) and at most 0.08, and 12 shifts at 6 neutral ones by a mean 0.04 eV (6%) and at most 0.15, at a deep defect in silicon. A cutoff of 600 eV with harder PAW files for the light elements moved 20 shifts by a mean 0.01 eV (0.7%). Like atoms' core levels in the perfect cells differ by up to 0.04 eV, and mostly by under 0.01, so a shift of under 0.1 eV means little. Searching 61 defects again, with three times the random moves, found a lower state at 7 of their 183 stable charges (4%).", "notes": ["With one k-point, atoms that should be alike beside a deep defect in silicon can differ in their places and shifts, and the most shifted of them is the one given. This host has shown the same error.", "In our tests on a few gas molecules, the frozen core of this PAW file for Si made Si 2p shifts about 10% larger than all-electron ΔSCF's in PySCF with bonds to F or Cl, and about 20% with bonds to O.", "In our tests on a few gas molecules, the frozen core of this PAW file for P made P 2p shifts about 8% larger than all-electron ΔSCF's in PySCF."], "lines": [{"line": "Si 2p", "atom": "Si1", "which": "the defect's own Si", "neighbours_in_r²SCAN": "4 P at 2.27 to 2.56 Å and 1 Si at 2.54 Å", "Bader_charge_in_r²SCAN_e": 1.65, "against": "the line of Si_Ga(+1) in the same crystal", "shift_eV": {"r²SCAN": -0.77, "HSE06": -0.74, "PBEsol": -0.71}, "agreement_between_methods": "The three methods agree on the sign. They span 0.06 eV, or 8% of their mean size.", "parts_in_r²SCAN_eV": {"initial_state": -0.62, "screening": -0.15}, "alignment_and_images_included_in_r²SCAN_eV": -0.21, "reference_sites_in_r²SCAN": [{"neighbours": "4 P at 2.28 Å", "Bader_charge_e": 1.95}]}, {"line": "Si 2p", "atom": "Si2", "which": "the defect's own Si", "neighbours_in_r²SCAN": "3 P at 2.25 to 2.26 Å and 1 Si at 2.54 Å", "Bader_charge_in_r²SCAN_e": 1.3, "against": "the line of Si_Ga(+1) in the same crystal", "shift_eV": {"r²SCAN": -1.38, "HSE06": -1.4, "PBEsol": -1.24}, "agreement_between_methods": "The three methods agree on the sign. They span 0.16 eV, or 12% of their mean size.", "parts_in_r²SCAN_eV": {"initial_state": -1.2, "screening": -0.18}, "alignment_and_images_included_in_r²SCAN_eV": -0.21, "reference_sites_in_r²SCAN": [{"neighbours": "4 P at 2.28 Å", "Bader_charge_e": 1.95}]}, {"line": "P 2p", "atom": "P4", "which": "the P whose bonds the defect changes most, or one of several such, which is on or near a site of its own, 2.3 Å from the nearest part of the defect", "neighbours_in_r²SCAN": "2 Si at 2.25 to 2.28 Å and 2 Ga at 2.39 Å", "Bader_charge_in_r²SCAN_e": -1.22, "against": "the line of P in the perfect crystal", "shift_eV": {"r²SCAN": 0.28, "HSE06": 0.29, "PBEsol": 0.26}, "agreement_between_methods": "The three methods agree on the sign. They span 0.03 eV, or 11% of their mean size.", "parts_in_r²SCAN_eV": {"initial_state": 0.35, "screening": -0.07}, "alignment_and_images_included_in_r²SCAN_eV": 0.0, "reference_sites_in_r²SCAN": [{"neighbours": "4 Ga at 2.36 Å", "Bader_charge_e": -0.8}]}], "structure_in_r²SCAN": {"shape": "One Si lies 0.45 Å from a 4-fold site of Ga, with 4 P at 2.27 to 2.56 Å and 1 Si at 2.54 Å. One Si lies between the sites, with 3 P at 2.25 to 2.26 Å and 1 Si at 2.54 Å. A 4-fold site of Ga is empty, 3.47 Å from the Si and 1.08 Å from the Si. Those two atoms are 2.54 Å apart.", "largest_force_eV_per_Å": 0.03, "triplet_above_the_closed_shell_at_this_structure_and_k_point_eV": 1.46, "nearest_and_most_shifted_atoms": {"columns": "atom, x, y and z (Å from the defect's middle), Bader charge (e), and initial-state shift (eV; Ga 2p, P 2p and Si 2p) from its own site in the perfect crystal, or for one of the defect's own atoms from its reference. The initial-state shifts of Ga are rough here, with the d shell frozen, which has moved them by up to 0.6 eV, or more than their size", "rows": ["Si1 -1.410 -0.030 1.410 +1.65 -0.62", "Si2 0.373 0.282 -0.370 +1.30 -1.20", "P3 2.280 -1.494 -2.285 -0.77 -0.74", "P4 -0.341 -1.733 0.332 -1.22 +0.35", "P5 2.346 1.123 0.353 -1.02 +0.26", "P6 -0.353 1.118 -2.345 -1.02 +0.27", "P7 -0.327 1.125 3.042 -1.02 +0.32", "P8 -3.043 1.122 0.324 -1.02 +0.32", "P9 -2.916 -1.455 2.912 -0.84 -0.01", "Ga10 1.054 2.542 1.731 +0.80 -0.04", "Ga11 -1.734 2.541 -1.058 +0.80 -0.03", "P12 -0.335 3.853 0.332 -0.80 +0.04", "Ga13 3.709 -2.919 -1.125 +0.79 -0.23", "Ga14 1.122 -2.921 -3.712 +0.79 -0.23", "Ga15 3.711 -0.340 -3.713 +0.79 -0.24", "Ga16 1.071 2.446 -3.747 +0.80 +0.15"]}, "references": {"Si_Ga(+1)": "One Si lies on a 4-fold site of Ga, with 4 P at 2.28 Å."}, "primitive_cell_Å": ["2.7260 -2.7260 0.0000", "-2.7260 0.0000 -2.7260", "2.7260 2.7260 0.0000"], "supercell_matrix": [[-3, -6, -3], [-3, 0, 3], [-3, 0, -3]], "nearest_image_Å": 16.4}, "run_times": ["r²SCAN relaxation in VASP, with core levels and a triplet's single point, 2 runs (216 atoms): 640 to 1,684 s each on 16 vCPUs (AMD EPYC).", "r²SCAN relaxation of the perfect cell in VASP, with core levels (216 atoms): 505 s on 16 vCPUs (AMD EPYC).", "r²SCAN single point in VASP, and its Bader charges in critic2, 3 runs (216 atoms): 823 to 892 s each on 16 vCPUs (AMD EPYC).", "r²SCAN single points without a core hole and with each, in VASP, from a semilocal warm-up, 3 runs (216 atoms): 912 to 1,864 s each on 16 vCPUs (AMD EPYC, Intel Xeon).", "HSE06 single point without a core hole, in VASP, from a semilocal warm-up, 3 runs (216 atoms): 1,458 to 2,144 s each on 16 vCPUs (AMD EPYC, Intel Xeon).", "HSE06 single point with a core hole, in VASP, from a semilocal warm-up, 5 runs (216 atoms): 1,192 to 2,580 s each on 16 vCPUs (AMD EPYC).", "PBEsol single points without a core hole and with each, in VASP, from a semilocal warm-up, 3 runs (216 atoms): 544 to 686 s each on 16 vCPUs (AMD EPYC).", "PBEsol single point without a core hole, in VASP, from a semilocal warm-up (216 atoms): 176 s on 16 vCPUs (Intel Xeon)."]}